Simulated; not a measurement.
{"formula": "Ti6Ir5Pt", "space_group": "C2/m", "property": "magnetic ground state among collinear orders", "method": {"name": "r²SCAN", "program": "dft", "known_error": "On metals with no moment on V to Ni or in an f shell in our tests, it told rightly whether a magnet has a net moment or is an antiferromagnet in 4 of 7, gave moments to 7 of 18 that have no magnetic order, and made weak magnets' moments several times too large. Its competing phases and elements may have used any of our builds. Put on one zero, their energies agreed within 0.13 meV per atom in nine of ten, but about one magnetic run in fifty ended in another state."}, "notes": ["The moments are spins alone, and a site's is that within a sphere whose radius is about 0.4 of its atom's shortest bond.", "A label such as Ti1 counts that element's sites, in the structure's order.", "The values with spin–orbit coupling rest on a further run, with no atom moved and the spins started along c. All the others leave it out.", "r²SCAN can give a metal moments that are too large, or that the real one lacks, and can choose the wrong order."], "caution": "Some of these results are doubtful; see the notes after them.", "structure": {"cell": {"a": 13.534, "b": 5.881, "c": 4.559, "beta": 98.48}, "sites": [["Ti", "4g", 0, 0.2451, 0], ["Ti", "8j", 0.1638, 0.2475, 0.7021], ["Ir", "2c", 0, 0, 0.5], ["Ir", "4i", 0.1741, 0, 0.2072], ["Ir", "4i", 0.328, 0, 0.7953], ["Pt", "2d", 0, 0.5, 0.5]], "relaxed_in": "r²SCAN", "starting_structure": "a calculated one from the Alexandria database"}, "values": {"magnetic_order": "antiferromagnetic", "kind_of_order_is_decided_in_this_method": true, "net_moment_μB_per_formula_unit": 0.0, "site_moments_μB": {"Ti1": [0.53, -0.53], "Ti2": [0.16, -0.16]}, "with_spin_orbit": {"sizes_of_spin_moments_μB": {"Ti": {"from": 0.15, "to": 0.52}}}, "without_it_on_the_same_k_points": {"sizes_of_spin_moments_μB": {"Ti": {"from": 0.15, "to": 0.53}}}, "list_of_orders": [{"order": "the ground state's order (spins opposed in none of the Ti1–Ti1 pairs at 2.87 Å, all at 2.97 Å and half at 6.81 Å)", "energy_meV_per_magnetic_atom": -17.7}, {"order": "spins opposed in none of the Ti1–Ti1 pairs at 2.87 Å, none at 2.97 Å and all at 6.81 Å", "energy_meV_per_magnetic_atom": -17.6}, {"order": "parallel spins", "energy_meV_per_magnetic_atom": -10.1}, {"order": "spins opposed in all of the Ti1–Ti1 pairs at 2.87 Å, none at 2.97 Å and half at 6.81 Å (0.4 μB on Ti)", "energy_meV_per_magnetic_atom": -9.0}, {"order": "no moments", "energy_meV_per_magnetic_atom": 0}]}, "ground_state": {"method": "r²SCAN", "program": "dft", "energy_above_hull_meV_per_atom": 23}, "notes_on_the_results": {"notes": ["By their coarse meshes of k-points, the list's energies can be several meV off.", "Spins are parallel out to 2.88 Å, and opposed in all of the Ti1–Ti1 pairs at 3.00 Å. That leaves out the Ti atoms with smaller moments. The spins form (1 1 −1) layers 1.8 Å apart, two up and two down.", "This is the lowest state found from 14 collinear starts. The list's distances and energies, per magnetic atom, are from rougher runs with fewer k-points, on the structure relaxed from parallel spins. With the two compared states relaxed and with the full k-points, this state lies 14.2 meV per magnetic atom below parallel spins. The atoms that count as magnetic here are 1/3 of the Ti."]}}